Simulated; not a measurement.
{"material": "amorphous SiO₂/largely crystalline HfO₂ with an oxide layer of Tl, at 3.6×10¹⁴ cations/cm²", "family": "thinner and thicker dipole layers between amorphous silica and largely crystalline hafnia", "design": {"dopant": "Tl", "codopant": null, "share": 50, "cations": 4}, "added_cations_1e14_per_cm2": {"Tl": 3.63}, "method": "Learned potentials made this structure. NEP89 quenched the two films, and PET-MAD relaxed them, and then, with every mass set to 25 u, melted the middle of the stack at 5000 K, held it at 3200 K for 4.5 ps, cooled it to 1400 K in 9 ps and then to 100 K, and relaxed it. r²SCAN at 500 eV (PAW, Γ point, dipole correction) then relaxed it for up to 12 steps, towards 0.12 eV/Å. Atoms tagged 0 stayed where the potentials put them, and those tagged 2 moved as one body. The undoped stacks' and crystalline oxides' values were calculated beforehand in the DFT code, with the same PAW files. A threshold shift is the vacuum step of a blank, which is the same stack with a layer of HfO₂, less this stack's. The blank's layer has as many cations as this one. What HSE06 adds to the blank is taken from a blank with eight. No cell was tested for whether bonds still join the silica to the hafnia.", "check_against_measurements": "At this dose the method failed its check. With La, Al and Y, mean shifts from the blank were 0.165 V off, where predicting no shift gives 0.166, though the three came out in the measured order. From the stack with no layer, which wasn't the check's zero, they were 0.05 V off. The measured values were interpolated or scaled from other doses, and the other elements and quantities are unchecked at this one. No measured shift was compared for Tl.", "limits": "There is no silicon channel, gate metal or fixed charge, and the layer was put at the interface by hand. The potentials have no explicit long-range electrostatics. PET-MAD's energies favour large dipoles more than r²SCAN's do, so it probably exaggerates differences between layers. The slab's free faces can set its gap. The melt's height is fixed by an assumed volume for each oxide, which the added thickness mostly repeats.", "note": "This is one small glass. Its step scatters from glass to glass by 0.6 to 1.2 V, depending on the layer, so only the mean of many is a prediction. A state's shares are as the DFT code divides it among the atoms, and another division would give other shares.", "zero_of_the_shifts": "The blank only adds HfO₂ to HfO₂, which should shift nothing, yet its vacuum step lies 0.21 ± 0.05 V from that of the stack with no layer, for an unknown cause. So the zero of these shifts is unsure by about that much, and those from the blank were mostly more negative than the measured ones.", "threshold_shift_of_all_cells_V": {"mean": -0.675, "standard_error": 0.078, "cells": 127, "mean_from_the_stack_with_no_layer": -0.463}, "r2SCAN": {"vacuum_step_hafnia_less_silica_eV": -0.79, "slab_gap_eV": 3.394, "highest_filled_state_shares": {"Si": 0.03, "O": 0.6, "Hf": 0.0, "Tl": 0.37}, "lowest_empty_state_shares": {"Si": 0.01, "O": 0.34, "Hf": 0.13, "Tl": 0.52}, "threshold_shift_V": -0.653, "largest_force_left_eV_per_angstrom": 0.083, "dopants": {"Tl": {"effective_coordination_number": 3.97, "oxygen_bond_angstrom": 2.64, "share_of_its_oxygens_on_Si": 0.76, "share_of_its_oxygens_on_Hf": 0.35}}, "Si_O_Si_bridges": 45, "oxygens_on_one_Si": 6, "O_O_bonds": 0}, "structure_from_the_learned_potentials": {"cell_angstrom": [10.5, 10.5, 28.0], "elements": "Si O O O O O O Si O Si O O Si O Si Si O O O O O O O Si O Si Si Si O Si O O Si O Si O O O Si Si O O O O O O Si Si O O O O O O Si Si O O O O O Si Si O O O O Si O Si O Si Hf O O Hf O O Hf Hf Hf O O Hf O O Hf O O O O O O Hf Hf O O Hf O O O O O O O O Hf O O Hf O O Hf Hf O O Hf O O O O O O Hf O Hf O O O Hf O O O Hf Hf Hf Hf O O O O O Hf Hf Tl O Tl Tl O Tl", "tags": "111010101010111010011001010101100011111010010110000111001101001101000001211112221112221121212212111211121112221221221211222121111212212121212222111111", "positions_angstrom": [[8.316, 3.816, 11.851], [2.809, 10.278, 11.154], [5.52, 8.316, 12.644], [4.388, 4.452, 6.193], [2.718, 7.979, 12.092], [7.135, 4.186, 6.126], [9.849, 3.221, 11.758], [8.097, 5.47, 6.501], [7.172, 2.657, 12.177], [2.338, 1.19, 5.937], [6.38, 1.443, 9.927], [5.652, 2.505, 7.57], [5.802, 7.59, 9.704], [7.063, 6.61, 9.95], [7.718, 5.452, 14.499], [0.326, 8.301, 8.562], [8.232, 8.614, 11.95], [5.387, 7.601, 8.17], [7.51, 8.94, 7.104], [6.676, 0.162, 12.286], [3.794, 4.341, 15.112], [2.685, 3.723, 7.905], [7.8, 0.941, 7.694], [0.886, 3.198, 11.124], [9.202, 10.196, 5.548], [6.218, 1.513, 11.536], [0.176, 9.542, 5.88], [4.244, 7.4, 12.164], [9.549, 5.746, 5.8], [3.158, 1.338, 11.216], [6.238, 9.037, 10.268], [5.148, 8.707, 5.908], [6.307, 1.23, 8.342], [0.181, 9.492, 7.494], [1.86, 8.966, 11.086], [1.969, 3.903, 18.988], [9.553, 8.339, 9.573], [3.775, 7.13, 15.211], [7.372, 5.208, 9.224], [5.132, 10.328, 6.165], [8.09, 5.003, 12.936], [1.743, 5.409, 5.965], [5.978, 4.854, 8.407], [1.897, 2.096, 11.897], [0.517, 6.892, 7.772], [3.416, 1.853, 9.677], [4.453, 5.765, 14.636], [0.481, 6.482, 6.198], [0.49, 7.967, 5.412], [2.345, 2.781, 5.48], [3.814, 0.568, 5.62], [4.54, 7.059, 10.581], [1.658, 8.513, 9.532], [1.61, 4.605, 11.268], [2.765, 4.144, 6.335], [6.256, 7.944, 6.84], [7.872, 4.195, 10.339], [9.984, 6.614, 11.583], [8.501, 5.274, 8.076], [4.612, 1.671, 11.909], [6.557, 0.323, 5.502], [7.849, 10.387, 6.433], [6.712, 9.12, 11.832], [0.362, 9.124, 11.713], [1.267, 0.123, 5.308], [0.939, 2.631, 9.566], [5.297, 0.058, 7.79], [2.272, 2.344, 8.65], [1.971, 1.234, 7.521], [5.749, 4.013, 7.016], [7.004, 6.656, 6.221], [9.61, 8.079, 11.212], [10.047, 2.186, 22.257], [7.096, 2.028, 17.045], [7.199, 3.811, 19.009], [0.796, 5.675, 18.58], [9.608, 2.026, 16.996], [3.649, 3.934, 22.684], [2.207, 7.433, 21.162], [4.798, 5.682, 22.25], [3.32, 3.964, 17.155], [9.631, 9.265, 16.859], [4.713, 7.465, 18.756], [10.045, 5.685, 22.266], [6.047, 5.684, 20.665], [6.089, 0.432, 22.631], [0.576, 2.197, 18.47], [10.002, 4.121, 18.31], [8.898, 7.436, 22.692], [6.094, 5.624, 14.637], [8.901, 0.442, 22.692], [4.636, 0.45, 18.905], [8.898, 3.933, 22.687], [4.796, 9.18, 22.256], [0.556, 9.103, 18.461], [0.797, 9.178, 20.68], [8.216, 4.125, 15.296], [8.331, 3.698, 17.222], [9.976, 7.204, 18.201], [0.84, 3.936, 22.63], [7.233, 7.536, 18.966], [4.4, 2.09, 16.947], [9.953, 0.357, 18.838], [3.325, 9.182, 20.868], [2.0, 5.686, 17.015], [4.553, 5.687, 17.108], [3.366, 7.452, 17.176], [8.576, 2.186, 20.868], [0.841, 0.435, 22.63], [7.462, 7.435, 21.159], [7.131, 9.249, 16.99], [3.649, 7.433, 22.683], [10.048, 9.184, 22.268], [5.903, 5.688, 18.579], [8.576, 9.187, 20.881], [3.321, 5.683, 20.867], [8.472, 0.385, 17.47], [0.804, 2.184, 20.675], [4.384, 9.298, 17.01], [7.198, 0.406, 19.051], [0.795, 5.688, 20.679], [3.328, 2.182, 20.874], [6.09, 3.94, 22.631], [5.75, 2.168, 18.588], [3.65, 0.431, 22.687], [5.788, 9.192, 18.554], [1.929, 0.404, 19.005], [4.686, 3.897, 18.724], [4.179, 6.008, 12.983], [7.463, 0.436, 21.164], [1.895, 9.204, 16.967], [8.574, 5.686, 20.878], [6.089, 7.43, 22.626], [8.3, 7.548, 17.061], [7.46, 3.936, 21.159], [3.21, 0.434, 17.45], [4.796, 2.183, 22.263], [1.944, 7.474, 18.994], [6.05, 2.19, 20.68], [7.468, 5.654, 17.293], [0.839, 7.435, 22.64], [6.05, 9.179, 20.674], [2.211, 3.933, 21.158], [2.212, 0.432, 21.16], [4.014, 4.47, 10.755], [1.936, 2.146, 17.024], [5.667, 2.404, 14.75], [0.876, 5.766, 13.216], [8.431, 6.802, 15.119], [0.499, 8.743, 14.65]]}, "structure_after_r2SCAN": {"cell_angstrom": [10.5, 10.5, 28.0], "elements": "Si O O O O O O Si O Si O O Si O Si Si O O O O O O O Si O Si Si Si O Si O O Si O Si O O O Si Si O O O O O O Si Si O O O O O O Si Si O O O O O Si Si O O O O Si O Si O Si Hf O O Hf O O Hf Hf Hf O O Hf O O Hf O O O O O O Hf Hf O O Hf O O O O O O O O Hf O O Hf O O Hf Hf O O Hf O O O O O O Hf O Hf O O O Hf O O O Hf Hf Hf Hf O O O O O Hf Hf Tl O Tl Tl O Tl", "tags": "111010101010111010011001010101100011111010010110000111001101001101000001211112221112221121212212111211121112221221221211222121111212212121212222111111", "positions_angstrom": [[8.332, 3.724, 11.807], [2.857, 10.192, 11.193], [5.532, 8.246, 12.644], [4.388, 4.452, 6.193], [2.734, 7.878, 12.094], [7.135, 4.186, 6.126], [9.85, 3.114, 11.702], [8.097, 5.47, 6.501], [7.18, 2.589, 12.145], [2.338, 1.19, 5.937], [6.382, 1.41, 9.923], [5.652, 2.505, 7.57], [5.801, 7.56, 9.705], [7.07, 6.59, 9.952], [7.811, 5.236, 14.492], [0.326, 8.301, 8.562], [8.246, 8.568, 11.95], [5.387, 7.601, 8.17], [7.51, 8.94, 7.104], [6.674, 0.105, 12.276], [3.936, 4.098, 15.05], [2.685, 3.723, 7.905], [7.8, 0.941, 7.694], [0.893, 3.136, 11.104], [9.202, 10.196, 5.548], [6.211, 1.453, 11.526], [0.176, 9.542, 5.88], [4.267, 7.308, 12.172], [9.549, 5.746, 5.8], [3.158, 1.263, 11.199], [6.237, 9.002, 10.276], [5.148, 8.707, 5.908], [6.307, 1.23, 8.342], [0.181, 9.492, 7.494], [1.884, 8.895, 11.097], [2.164, 3.599, 18.953], [9.564, 8.326, 9.581], [3.866, 6.885, 15.213], [7.376, 5.19, 9.224], [5.132, 10.328, 6.165], [8.181, 4.888, 12.914], [1.743, 5.409, 5.965], [5.978, 4.854, 8.407], [1.881, 2.006, 11.86], [0.517, 6.892, 7.772], [3.399, 1.786, 9.664], [4.556, 5.549, 14.599], [0.481, 6.482, 6.198], [0.49, 7.967, 5.412], [2.345, 2.781, 5.48], [3.814, 0.568, 5.62], [4.551, 7.006, 10.577], [1.668, 8.496, 9.528], [1.623, 4.53, 11.285], [2.765, 4.144, 6.335], [6.256, 7.944, 6.84], [7.861, 4.148, 10.318], [10.013, 6.578, 11.572], [8.501, 5.274, 8.076], [4.609, 1.612, 11.892], [6.557, 0.323, 5.502], [7.849, 10.387, 6.433], [6.722, 9.059, 11.835], [0.388, 9.079, 11.716], [1.267, 0.123, 5.308], [0.934, 2.612, 9.538], [5.297, 0.058, 7.79], [2.272, 2.344, 8.65], [1.971, 1.234, 7.521], [5.749, 4.013, 7.016], [7.004, 6.656, 6.221], [9.634, 8.047, 11.217], [10.244, 1.872, 22.225], [7.29, 1.736, 16.996], [7.407, 3.494, 18.964], [0.978, 5.374, 18.554], [9.804, 1.74, 16.964], [3.846, 3.621, 22.652], [2.404, 7.12, 21.13], [4.995, 5.369, 22.218], [3.507, 3.675, 17.121], [9.831, 8.98, 16.836], [4.914, 7.154, 18.746], [10.242, 5.372, 22.234], [6.244, 5.37, 20.633], [6.286, 0.119, 22.599], [0.773, 1.913, 18.429], [10.2, 3.839, 18.231], [9.095, 7.123, 22.66], [6.194, 5.435, 14.584], [9.098, 0.128, 22.66], [4.833, 0.156, 18.881], [9.096, 3.62, 22.655], [4.993, 8.867, 22.224], [0.75, 8.816, 18.438], [0.994, 8.865, 20.648], [8.283, 3.863, 15.238], [8.514, 3.406, 17.166], [10.184, 6.907, 18.158], [1.037, 3.623, 22.598], [7.435, 7.238, 18.935], [4.596, 1.799, 16.911], [10.145, 0.073, 18.809], [3.522, 8.868, 20.836], [2.19, 5.381, 17.0], [4.751, 5.399, 17.065], [3.547, 7.149, 17.195], [8.773, 1.873, 20.836], [1.038, 0.122, 22.598], [7.659, 7.122, 21.126], [7.326, 8.953, 16.973], [3.846, 7.12, 22.651], [10.245, 8.871, 22.235], [6.094, 5.385, 18.546], [8.772, 8.874, 20.849], [3.518, 5.37, 20.835], [8.673, 0.097, 17.444], [1.001, 1.871, 20.643], [4.576, 8.988, 17.012], [7.393, 0.111, 19.016], [0.992, 5.374, 20.646], [3.525, 1.869, 20.842], [6.287, 3.626, 22.598], [5.952, 1.87, 18.552], [3.847, 0.118, 22.654], [5.987, 8.889, 18.53], [2.124, 0.107, 18.971], [4.881, 3.6, 18.68], [4.255, 5.891, 12.956], [7.66, 0.123, 21.132], [2.084, 8.924, 16.946], [8.771, 5.373, 20.845], [6.286, 7.116, 22.594], [8.495, 7.263, 17.048], [7.657, 3.623, 21.126], [3.418, 0.141, 17.436], [4.993, 1.87, 22.231], [2.141, 7.176, 18.962], [6.247, 1.876, 20.648], [7.661, 5.359, 17.276], [1.036, 7.122, 22.608], [6.247, 8.866, 20.641], [2.408, 3.62, 21.126], [2.41, 0.119, 21.127], [4.027, 4.401, 10.786], [2.126, 1.85, 16.992], [5.853, 2.181, 14.725], [0.848, 5.684, 13.237], [8.565, 6.552, 15.113], [0.786, 8.696, 14.673]]}, "run_times": ["melt and quench of 2 cells with the learned potential PET-MAD, 64 runs (150 atoms): 1,851 to 4,333 s each on 4 vCPUs (AMD EPYC, Intel Xeon).", "r²SCAN relaxation, 127 runs (150 atoms): 107 to 1,980 s each on 16 vCPUs (AMD EPYC, Intel Xeon).", "HSE06 single point, 4 runs (150 atoms): 478 to 861 s each on 16 vCPUs (AMD EPYC, Intel Xeon)."]}